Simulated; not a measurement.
{"formula": "Hf2ON2", "space_group": "P1", "property": "relaxed structure and formation energy", "method": {"name": "r²SCAN", "program": "dft", "known_error": "On compounds other than oxides and halides in our tests, it missed measured formation enthalpies by 0.06 eV per atom and volumes by 1.6% on average. Its competing phases and elements may have used any of our builds. Put on one zero, their energies agreed within 0.13 meV per atom in nine of ten, but about one magnetic run in fifty ended in another state."}, "notes": ["A learned potential took the relaxation's first steps, and DFT finished it. No distortion of lower symmetry was looked for, except any that an order of spins or orbitals brings, so the crystal may be unstable against one.", "The values with spin–orbit coupling rest on a further run, with no atom moved. All the others leave it out.", "The hull is built from a list of measured and predicted phases of these elements, in the same method. Most of those were relaxed by a learned potential and then loosely by DFT, which in a few left the potential's cell as it was.", "In our tests the cohesive energies of 22 transition metals missed by 0.4 eV per atom on average, and a compound carries its elements' errors in proportion.", "A label such as Hf1 counts that element's sites, in the structure's order.", "The formation energy is relative to hcp Hf, O₂ molecules and N₂ molecules.", "The gap in r²SCAN is typically 20 to 30% too narrow, by our tests."], "values": {"formation_energy_eV_per_atom": -2.466, "energy_above_hull_meV_per_atom": 1, "cohesive_energy_eV_per_atom": 7.49, "band_gap_eV": 2.34, "gap_is_direct": false, "least_direct_gap_eV": 2.48, "density_g_per_cm3": 10.49, "volume_Å3_per_atom": 12.7, "magnetic_order": "none", "formation_energy_with_spin_orbit_eV_per_atom": -2.462, "band_gap_with_spin_orbit_eV": 2.33, "least_direct_gap_with_spin_orbit_eV": 2.47, "dimensions_of_bonding": 3, "is_polar": true, "nearest_neighbours_Å": {"Hf–N": 2.05, "Hf–O": 2.12}, "neighbours": {"Hf1, Hf3, Hf4, Hf10 and Hf11": "5 N at 2.09 to 2.27 Å and 1 O at 2.19 to 2.29 Å", "Hf2": "3 N (1 at 2.10, 1 at 2.16 and 1 at 2.23 Å) and 3 O (2 at 2.12 and 1 at 2.18 Å)", "Hf5, Hf6, Hf8, Hf13 and Hf14": "4 N at 2.08 to 2.23 Å and 2 O at 2.20 to 2.30 Å", "Hf7 and Hf12": "2 O at 2.12 to 2.24 Å and 4 N at 2.12 to 2.27 Å", "Hf9 and Hf15": "3 N at 2.05 to 2.18 Å and 3 O at 2.12 to 2.28 Å", "Hf16": "2 N at 2.06 and 2.08 Å and 4 O at 2.12 to 2.22 Å", "O1, O2, O3, O4, O5, O6, O7 and O8": "4 Hf at 2.12 to 2.30 Å", "N1, N2, N3, N4, N6, N7, N8, N9, N11, N12 and N15": "4 Hf at 2.05 to 2.27 Å", "N5, N10, N13, N14 and N16": "4 Hf at 2.08 to 2.25 Å"}, "shortest_distances_of_other_pairs_Å": {"Hf–Hf": 3.19}, "lowest_mixture_of_other_formulas": [{"formula": "Hf3O3N2", "space_group": "Cmc2_1", "share_of_atoms": 0.533, "formation_energy_eV_per_atom": -2.988, "structure_is_from": "our own calculations"}, {"formula": "Hf3N4", "space_group": "Pnma", "share_of_atoms": 0.467, "formation_energy_eV_per_atom": -1.873, "structure_is_from": "the Materials Project"}], "energy_above_that_mixture_meV_per_atom": 1}, "structure": {"cell": {"a": 8.697, "b": 8.702, "c": 8.706, "alpha": 109.49, "beta": 109.45, "gamma": 109.38}, "sites": [["Hf", "1a", 0, 0, 0], ["Hf", "1a", 0.0023, 0.4956, 0.5112], ["Hf", "1a", 0.0322, 0.2481, 0.7207], ["Hf", "1a", 0.2203, 0.46, 0.1815], ["Hf", "1a", 0.243, 0.7064, 0.974], ["Hf", "1a", 0.2642, 0.2224, 0.4714], ["Hf", "1a", 0.2854, 0.9598, 0.7561], ["Hf", "1a", 0.4551, 0.1708, 0.2115], ["Hf", "1a", 0.4977, 0.4266, 0.938], ["Hf", "1a", 0.5023, 0.9247, 0.4422], ["Hf", "1a", 0.5427, 0.7409, 0.7184], ["Hf", "1a", 0.7158, 0.4583, 0.6854], ["Hf", "1a", 0.7402, 0.192, 0.9618], ["Hf", "1a", 0.7535, 0.7219, 0.4807], ["Hf", "1a", 0.7946, 0.9717, 0.2616], ["Hf", "1a", 0.9758, 0.6775, 0.2289], ["O", "1a", 0.0224, 0.9357, 0.2371], ["O", "1a", 0.2387, 0.1627, 0.6969], ["O", "1a", 0.2841, 0.6959, 0.73], ["O", "1a", 0.5255, 0.9452, 0.1945], ["O", "1a", 0.7107, 0.6779, 0.193], ["O", "1a", 0.721, 0.4366, 0.4241], ["O", "1a", 0.7698, 0.4561, 0.9414], ["O", "1a", 0.986, 0.4379, 0.2406], ["N", "1a", 0.0151, 0.2475, 0.4546], ["N", "1a", 0.0264, 0.7547, 0.5018], ["N", "1a", 0.2094, 0.9355, 0.9593], ["N", "1a", 0.2148, 0.7234, 0.2085], ["N", "1a", 0.2606, 0.2531, 0.2426], ["N", "1a", 0.3019, 0.4855, 0.9837], ["N", "1a", 0.4771, 0.4812, 0.7123], ["N", "1a", 0.4802, 0.6604, 0.4343], ["N", "1a", 0.4943, 0.1784, 0.4803], ["N", "1a", 0.5098, 0.9805, 0.6984], ["N", "1a", 0.5283, 0.2309, 0.0206], ["N", "1a", 0.7406, 0.972, 0.0077], ["N", "1a", 0.785, 0.981, 0.5118], ["N", "1a", 0.7986, 0.7427, 0.7401], ["N", "1a", 0.9754, 0.1991, 0.9232], ["N", "1a", 0.9797, 0.4746, 0.7436]], "relaxed_in": "r²SCAN", "before_relaxation": {"source": "a calculated one from the Materials Project", "space_group": "P1", "cell": {"a": 8.667, "b": 8.672, "c": 8.676, "alpha": 109.49, "beta": 109.45, "gamma": 109.39}, "sites": [["Hf", "1a", 0, 0, 0], ["Hf", "1a", 0.0023, 0.4959, 0.511], ["Hf", "1a", 0.0326, 0.2483, 0.7202], ["Hf", "1a", 0.2199, 0.4598, 0.1808], ["Hf", "1a", 0.2433, 0.7065, 0.9735], ["Hf", "1a", 0.2638, 0.222, 0.471], ["Hf", "1a", 0.2859, 0.96, 0.7561], ["Hf", "1a", 0.4551, 0.1706, 0.2115], ["Hf", "1a", 0.4978, 0.4262, 0.9373], ["Hf", "1a", 0.5023, 0.9242, 0.4415], ["Hf", "1a", 0.5427, 0.7411, 0.7181], ["Hf", "1a", 0.7156, 0.4581, 0.6849], ["Hf", "1a", 0.7406, 0.1924, 0.9617], ["Hf", "1a", 0.7535, 0.7214, 0.4802], ["Hf", "1a", 0.7945, 0.9711, 0.2613], ["Hf", "1a", 0.9754, 0.6771, 0.2283], ["O", "1a", 0.0222, 0.9355, 0.2371], ["O", "1a", 0.2393, 0.1627, 0.6966], ["O", "1a", 0.2843, 0.6963, 0.73], ["O", "1a", 0.5255, 0.9448, 0.1943], ["O", "1a", 0.7108, 0.6774, 0.1927], ["O", "1a", 0.7207, 0.4365, 0.4239], ["O", "1a", 0.7693, 0.4556, 0.9408], ["O", "1a", 0.9854, 0.4378, 0.2402], ["N", "1a", 0.0153, 0.2476, 0.4546], ["N", "1a", 0.0264, 0.7545, 0.5017], ["N", "1a", 0.2094, 0.9354, 0.9593], ["N", "1a", 0.2144, 0.7229, 0.2078], ["N", "1a", 0.2603, 0.2529, 0.2423], ["N", "1a", 0.3019, 0.4854, 0.9829], ["N", "1a", 0.4772, 0.4811, 0.7119], ["N", "1a", 0.4802, 0.6602, 0.4336], ["N", "1a", 0.4939, 0.1779, 0.4796], ["N", "1a", 0.51, 0.9803, 0.698], ["N", "1a", 0.5282, 0.2304, 0.0201], ["N", "1a", 0.7407, 0.972, 0.0076], ["N", "1a", 0.7853, 0.9808, 0.5113], ["N", "1a", 0.7985, 0.7427, 0.7398], ["N", "1a", 0.9755, 0.1993, 0.9229], ["N", "1a", 0.9797, 0.4748, 0.7431]]}}, "notes_on_the_results": {"notes": ["Through its 1 to 4 O and 2 to 5 N, each Hf shares edges with 6 Hf, and corners with 6 Hf (Hf–N/O–Hf 121 to 130°).", "Another structure of this formula, one from the Materials Project in space group P1 too, lies 4 meV per atom below the crystal, which counts as a tie, and has nearly the same volume.", "No moments survive from a start with parallel spins.", "The band gap is indirect, from a point near k = (0.34, 0.25, −0.32) to Γ. The least direct gap lies at a point near k = (0, 0.07, 0). Here k is in the reciprocal axes of the conventional cell."]}, "run_times": {"relaxation_and_ground_state": ["The learned potential PET-MAD, first guess at the structure, which DFT may not use (40 atoms): 20 s on 4 vCPUs (AMD EPYC).", "r²SCAN single point, 3 runs (40 atoms): from 15 s (18 k-points) to 72 s (96 k-points) on 16 vCPUs (AMD EPYC), summing to 2.2 min.", "r²SCAN relaxation (40 atoms, 3×3×3 k-mesh, 5 steps): 44 s on 16 vCPUs (AMD EPYC).", "r²SCAN single point with band energies, 3 runs (40 atoms, 3×3×3 k-mesh): from 47 s (bands at 38 k-points) to 1.9 min (bands at 134 k-points) on 16 vCPUs (AMD EPYC), summing to 3.8 min.", "r²SCAN+SOC single point with band energies (40 atoms, 18 k-points, bands at 15 k-points): 2.0 min on 16 vCPUs (AMD EPYC).", "Together these used 2.4 vCPU-hours."]}}